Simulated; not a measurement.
{"formula": "BaHf(PO4)2", "space_group": "C2/m", "property": "lattice thermal conductivity", "of": {"temperature_K": 300}, "method": {"name": "harmonic phonons by finite displacements in r²SCAN", "program": "Our DFT code for the forces and phonopy 4.13 for the interpolation, with our own scripts for the force constants and sums", "known_error": "In our tests of r²SCAN, 11 of 136 crystals with a measured structure had an imaginary mode, and in 7 crystals whose lowest mode was at 20i to 73i cm⁻¹, VASP's lay within 9 cm⁻¹ of it."}, "notes": ["Wavevectors q are in the reciprocal axes of the conventional cell.", "The values leave out spin–orbit coupling.", "The remaining notes are on the crystal's structure and ground state.", "The gap in r²SCAN is typically 20 to 30% too narrow, by our tests."], "caution": "Some of these results are doubtful; see the notes after them.", "values": {"conductivity_W_per_m_K": null}, "structure": {"cell": {"a": 8.546, "b": 5.313, "c": 7.892, "beta": 93.46}, "sites": [["Ba", "2a", 0, 0, 0], ["Hf", "2c", 0, 0, 0.5], ["P", "4i", 0.3636, 0, 0.719], ["O", "4i", 0.2282, 0, 0.5828], ["O", "4i", 0.313, 0, 0.8991], ["O", "8j", 0.0349, 0.2637, 0.3111]], "relaxed_in": "r²SCAN", "starting_structure": "a calculated one from the Materials Project"}, "ground_state": {"method": "r²SCAN", "program": "our DFT code", "energy_above_hull_meV_per_atom": 0, "magnetic_order": "none"}, "notes_on_the_results": {"notes": ["No conductivity was calculated, since the Boltzmann equation needs every phonon to be real.", "There are imaginary modes at 3 of the 6 wavevectors that were calculated. The lowest calculated mode is 34i cm⁻¹ at q = (1, 0, 1/2). It has 70% of its kinetic energy on Ba and 29% on O, and moves the atoms mostly along b. Ba moves furthest. So the crystal would distort at 0 K, unless zero-point motion prevents it. Heat can make such a structure stable, which harmonic phonons can't show."]}, "run_times": {"this_property": ["Our DFT code, r²SCAN single point, 101 runs: from 9 s (12 atoms, 64 k-points) to 51 s (24 atoms, 32 k-points) on 4 vCPUs, summing to 43 min.", "Our DFT code, r²SCAN DFPT permittivity and Born charges with their ground state (12 atoms, 48 k-points, further k-points of its own for the field's response): 11 s on 16 vCPUs (AMD EPYC).", "phonopy, phonon spectrum and thermal properties from given force constants (12 atoms): 4 s on 4 vCPUs (AMD EPYC).", "phonopy, phonon density of states from given force constants (12 atoms): 2 s on 4 vCPUs (AMD EPYC).", "Together these used 2.9 vCPU-hours."]}}